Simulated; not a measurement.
{"formula": "CsBr", "space_group": "Pm-3m", "property": "the band gap as a Kohn–Sham gap plus an explicit derivative discontinuity", "method": {"name": "the GLLB-SC potential, starting from the crystal as relaxed in r²SCAN+rVV10", "program": "GPAW 26.7.0", "run_in": "GLLB-SC", "in_general": "Kuisma and colleagues' potential (2010) models exact exchange, and jumps when an electron is added. It runs self-consistently on the ground state's structure, in any antiferromagnetic order, without spin–orbit coupling. Against measured gaps (Tran and Blaha's list, 2017), at measured cells, ours err by 0.35 eV without bias for 29 common s–p semiconductors. They average 0.8 eV too high for 19 wide-gap insulators, and 0.9 too low for four copper(I) compounds. GPAW gives the levels and the discontinuity, and our own scripts find the band edges. Any check in JDFTx uses pseudopotentials from an atomic solver of our own, since it can't read GPAW's files."}, "values": {"band_gap_in_GLLB-SC_in_eV": 8.29, "excess_of_the_least_direct_gap_over_the_band_gap_in_GLLB-SC_in_eV": 0}, "structure": {"cell": {"a": 4.261}, "sites": [["Cs", "1a", 0, 0, 0], ["Br", "1b", 0.5, 0.5, 0.5]], "relaxed_in": "r²SCAN+rVV10", "starting_structure": "a measured one from the Crystallography Open Database"}, "notes_on_the_results": {"notes": ["Band gap in GLLB-SC, by GPAW, on the structure that r²SCAN+rVV10 gave: 8.29 eV, direct, at Γ.", "The Kohn–Sham levels lie 5.81 eV apart, and the derivative discontinuity raises the empty ones by 2.48 eV.", "Band gap in r²SCAN+rVV10 itself, by our DFT code in the ground state: 5.29 eV, direct, at Γ."]}, "run_times": {"this_calculation": ["GPAW, GLLB-SC ground state and band-edge search (2 atoms, 108 k-points): 13 s on 16 vCPUs (AMD EPYC)."]}}